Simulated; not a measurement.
{"material": "amorphous W₇₀Si₁₆P₁₄", "family": "amorphous metals", "design": {"base": "W", "second": "Si", "second_percent": 16, "third": "P", "third_percent": 14, "fourth": null, "fourth_percent": 0}, "nominal_atomic_percent": {"P": 14.0, "Si": 16.0, "W": 70.0}, "method": "One cell of this glass, which learned potentials quenched from the melt and DFT then relaxed. One cell's values scatter about the glass's. So fast a quench leaves more disorder than a real glass has, and the composition may really crystallise or unmix. VASP then calculated the cells in r²SCAN at one k-point, without spin. A cell counts as relaxed if no force is over 0.15 eV/Å. For the moduli, our DFT code relaxed the atoms of this cell further, to a tolerance of 0.01 eV/Å, in r²SCAN at one k-point, at VASP's volume and with spin treated as in VASP. No atom moved by more than 0.01 Å. Our DFT code then relaxed the atoms again under each of six strains, at ±1%. A cell gives no moduli if an atom then moves by over 0.15 Å. One k-point is coarse for a metal, so a finer mesh could move the moduli either way. The moduli are Voigt's averages, an upper bound. Neighbours are counted within the mean of their solid-angle shells (but within 0.4 Å of the sum of their covalent radii for a pair of B or P with B, Si, P or Ge), and their means are over the atoms. The mean bond length averages each kind of bond's median. The formation energy is from the elements' crystals and molecules, whose runs had their own cutoff and k-meshes, with no correction.", "check_against_measurements": {"summary": "Against measurements on amorphous metals, this method's mean error, and its root-mean-square error in a change, were: density 3% high and 9% (31 cases); Young's modulus 9% low and 17% (58 cases, and 2 with no value). Over amorphous materials of all sorts, they were 1% high and 2% for 50 bond lengths, and 1% high and 13% for 53 coordination numbers. No formation energy or thermal conductivity was compared. Magnetisations were compared almost only for alloys rich in Fe, Co and Ni. The spins start parallel, so a dilute alloy can keep a moment here and really be no ferromagnet, as Co₄₅Y₅₅ did, with 0.12 T. Moduli for which DFT relaxed the atoms under strain, as here, weren't compared with measurements. In those that were, a learned potential proposed how the atoms shift, which relaxes them less fully, and so gives stiffer values. So this record's method is probably further below measured moduli, on average, than that comparison shows.", "properties": {"density": {"bar": "missed, with an error in a change of 9%, against a bar of 5.5% and 80% for predicting no change", "least_change_taken_as_resolved": "10%"}, "Young's modulus": {"bar": "unchecked", "least_change_taken_as_resolved": "22%"}}}, "atoms_in_the_cell": {"P": 14, "Si": 16, "W": 70}, "density_g_per_cm3": 15.092, "youngs_modulus_gpa": 216.134, "mean_coordination": 11.66, "mean_bond_length_angstrom": 2.772, "formation_energy_ev_per_atom": 0.079, "bulk_modulus_gpa": 253.265, "shear_modulus_gpa": 79.592, "failures": [], "structure_from_the_learned_potential": {"cubic_cell_side_angstrom": 11.489, "positions_angstrom": {"P": [[2.21, 1.61, 7.101], [8.391, 9.776, 8.783], [5.072, 7.32, 10.413], [0.742, 3.394, 1.878], [10.278, 1.536, 0.429], [5.946, 3.735, 5.16], [10.782, 0.758, 3.951], [11.03, 0.891, 8.652], [6.417, 7.901, 7.165], [7.482, 1.643, 9.566], [1.784, 6.332, 6.956], [0.73, 7.858, 3.875], [2.203, 3.342, 4.763], [7.382, 10.701, 0.445]], "Si": [[0.971, 10.023, 6.132], [7.848, 8.447, 1.655], [7.163, 2.156, 2.926], [0.541, 3.652, 9.372], [4.222, 4.773, 7.898], [1.843, 11.267, 1.04], [6.476, 0.85, 6.678], [8.56, 4.826, 8.246], [10.525, 8.153, 9.435], [3.687, 9.702, 8.496], [5.477, 7.786, 2.372], [10.226, 5.094, 3.4], [3.582, 0.219, 2.834], [5.322, 9.74, 11.1], [9.732, 6.438, 1.406], [8.895, 7.947, 5.384]], "W": [[11.007, 11.101, 1.822], [2.909, 2.664, 9.298], [4.288, 0.614, 8.022], [10.261, 3.185, 7.201], [2.87, 4.424, 2.674], [5.202, 9.923, 6.48], [1.365, 8.336, 8.329], [8.572, 1.261, 5.078], [9.68, 5.537, 5.942], [9.904, 2.466, 2.549], [10.064, 8.493, 2.978], [10.017, 8.774, 0.357], [4.657, 4.569, 10.419], [2.74, 8.296, 5.651], [4.198, 2.712, 6.372], [3.585, 6.363, 0.762], [11.299, 7.729, 6.199], [6.525, 6.141, 8.984], [2.908, 8.399, 10.499], [0.482, 9.979, 10.521], [3.024, 0.005, 5.425], [8.236, 3.855, 4.486], [5.297, 1.895, 10.511], [8.419, 11.175, 2.526], [3.625, 9.434, 1.423], [4.422, 2.465, 3.648], [7.237, 9.349, 4.009], [6.159, 3.223, 8.172], [1.161, 8.548, 1.355], [9.396, 11.145, 10.567], [10.094, 10.265, 4.953], [7.906, 6.607, 3.473], [3.753, 5.368, 5.406], [1.515, 1.56, 3.277], [1.499, 3.881, 7.021], [7.409, 4.035, 10.55], [8.098, 4.378, 1.741], [6.548, 6.246, 0.618], [3.072, 7.228, 3.239], [7.843, 1.817, 0.498], [0.803, 1.317, 10.665], [10.6, 4.198, 0.212], [0.724, 5.991, 2.056], [1.916, 4.279, 11.465], [6.949, 5.667, 6.236], [3.103, 2.106, 0.904], [4.112, 7.299, 7.744], [5.452, 3.548, 1.218], [3.51, 11.379, 10.608], [9.087, 6.225, 10.49], [8.795, 0.794, 7.74], [5.616, 0.587, 1.433], [1.029, 5.612, 4.742], [2.274, 5.704, 9.275], [6.39, 11.025, 9.095], [5.973, 0.278, 4.267], [10.554, 10.091, 7.842], [1.659, 11.22, 8.437], [9.668, 2.712, 9.707], [11.022, 5.848, 8.433], [1.635, 10.098, 3.485], [7.489, 8.559, 10.621], [8.7, 7.543, 7.88], [11.13, 3.193, 4.854], [5.421, 7.409, 4.972], [4.46, 9.626, 3.898], [5.507, 5.294, 3.213], [0.088, 0.931, 6.258], [7.853, 10.029, 6.478], [0.531, 6.813, 10.933]]}}, "structure_relaxed_by_dft": {"cubic_cell_side_angstrom": 11.48, "positions_angstrom": {"P": [[2.201, 1.611, 7.108], [8.375, 9.774, 8.813], [5.11, 7.424, 10.412], [0.821, 3.311, 1.812], [10.214, 1.561, 0.401], [5.946, 3.789, 5.243], [10.723, 0.761, 3.942], [11.002, 0.848, 8.698], [6.445, 7.951, 7.202], [7.345, 1.731, 9.481], [1.7, 6.333, 6.934], [0.721, 7.756, 3.789], [2.152, 3.335, 4.754], [7.333, 10.715, 0.459]], "Si": [[1.039, 10.002, 6.19], [7.826, 8.489, 1.696], [7.097, 2.165, 2.908], [0.561, 3.646, 9.425], [4.089, 4.624, 7.8], [1.815, 11.19, 1.053], [6.457, 0.859, 6.696], [8.656, 4.857, 8.217], [10.601, 8.079, 9.389], [3.61, 9.618, 8.438], [5.528, 7.809, 2.438], [10.194, 5.03, 3.359], [3.553, 0.22, 2.868], [5.308, 9.77, 11.163], [9.746, 6.411, 1.437], [8.841, 7.963, 5.358]], "W": [[10.966, 11.124, 1.826], [2.88, 2.619, 9.318], [4.273, 0.552, 8.058], [10.282, 3.213, 7.197], [2.876, 4.374, 2.69], [5.185, 9.885, 6.506], [1.376, 8.332, 8.303], [8.594, 1.31, 5.093], [9.672, 5.59, 5.841], [9.832, 2.461, 2.525], [10.066, 8.53, 2.951], [10.029, 8.708, 0.314], [4.776, 4.727, 10.21], [2.717, 8.189, 5.654], [4.252, 2.568, 6.333], [3.666, 6.359, 0.772], [11.235, 7.784, 6.086], [6.631, 6.222, 8.998], [2.889, 8.431, 10.563], [0.471, 9.981, 10.495], [3.003, 0.014, 5.431], [8.171, 3.881, 4.436], [5.169, 1.985, 10.516], [8.369, 11.227, 2.517], [3.626, 9.382, 1.467], [4.411, 2.458, 3.655], [7.213, 9.393, 4.035], [6.255, 3.364, 8.036], [1.112, 8.511, 1.364], [9.348, 11.129, 10.615], [10.061, 10.286, 5.011], [7.873, 6.588, 3.455], [3.87, 5.3, 5.357], [1.49, 1.538, 3.262], [1.547, 3.877, 7.043], [7.422, 4.074, 10.521], [8.064, 4.394, 1.693], [6.539, 6.317, 0.652], [3.109, 7.211, 3.264], [7.762, 1.853, 0.47], [0.799, 1.333, 10.69], [10.695, 4.175, 0.22], [0.754, 5.905, 2.056], [2.108, 4.269, 11.462], [6.971, 5.708, 6.288], [3.084, 1.999, 0.891], [4.21, 7.172, 7.861], [5.342, 3.6, 1.145], [3.448, 11.286, 10.573], [9.115, 6.25, 10.508], [8.793, 0.879, 7.72], [5.561, 0.564, 1.42], [1.012, 5.568, 4.74], [2.324, 5.697, 9.256], [6.404, 11.038, 9.112], [5.942, 0.332, 4.292], [10.518, 10.08, 7.852], [1.662, 11.217, 8.416], [9.619, 2.738, 9.665], [11.071, 5.797, 8.372], [1.645, 10.019, 3.523], [7.446, 8.557, 10.659], [8.739, 7.543, 7.877], [11.077, 3.162, 4.847], [5.445, 7.402, 5.013], [4.465, 9.637, 3.909], [5.476, 5.299, 3.169], [0.084, 0.909, 6.236], [7.834, 10.045, 6.506], [0.574, 6.731, 10.929]]}}, "run_times": ["tight r²SCAN relaxation in our DFT code, 6 runs (100 atoms): 23 to 52 s each on 16 vCPUs (AMD EPYC, Intel Xeon).", "r²SCAN relaxations in our DFT code at a strain of each sign, 27 runs (100 atoms): 42 to 117 s each on 16 vCPUs (AMD EPYC, Intel Xeon)."]}